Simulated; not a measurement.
{"formula": "SrNi2V2O8", "space_group": "R-3", "property": "relaxed structure and formation energy", "method": {"name": "r²SCAN+U (U = 2.4 eV on Ni and 1 eV on V)", "program": "dft", "known_error": "On oxides and halides with a U in our tests, it missed measured formation enthalpies by 0.03 eV per atom and volumes by 1% on average. Its competing phases and elements may have used any of our builds. Put on one zero, their energies agreed within 0.13 meV per atom in nine of ten, but about one magnetic run in fifty ended in another state."}, "notes": ["A learned potential took the relaxation's first steps, and DFT finished it. No distortion of lower symmetry was looked for, except any that an order of spins or orbitals brings, so the crystal may be unstable against one.", "The hull is built from a list of measured and predicted phases of these elements, in the same method. Most of those were relaxed by a learned potential and then loosely by DFT, which in a few left the potential's cell as it was.", "The energies of the metals with a U, and of O₂, F₂ and Cl₂, each have a shift that is fitted to measured formation enthalpies.", "A label such as O1 counts that element's sites, in the structure's order.", "The formation energy is relative to fcc Sr (ferromagnetic in r²SCAN, unlike the real metal; the moments lower that metal by about 8 meV per Sr atom), Ni's fitted energy, V's fitted energy and O₂'s fitted energy.", "In our tests on oxides of divalent Mn or Ni, the gap in r²SCAN with a U was mostly too narrow, by up to 1.8 eV.", "r²SCAN+U can choose the wrong magnetic order, or give one to a crystal that really has none."], "values": {"formation_energy_eV_per_atom": -2.268, "energy_above_hull_meV_per_atom": 27, "band_gap_eV": 3.14, "gap_is_direct": true, "least_direct_gap_eV": 3.14, "density_g_per_cm3": 4.66, "volume_Å3_per_atom": 11.92, "magnetic_order": "antiferromagnetic", "kind_of_order_is_decided_in_this_method": true, "net_moment_μB_per_formula_unit": 0.0, "dimensions_of_bonding": 3, "is_polar": false, "nearest_neighbours_Å": {"V–O": 1.65, "Ni–O": 2.05, "Sr–O": 2.88}, "neighbours": {"Sr": "12 O (6 at 2.88 and 6 at 2.89 Å) [SrO₁₂ cuboctahedron]", "Ni": "6 O at 2.05 Å [NiO₆ octahedron, angles 85 to 94°]", "V": "4 O (1 at 1.65 and 3 at 1.74 Å) [VO₄ tetrahedron]", "O1": "1 V at 1.65 Å and 3 Sr at 2.89 Å", "O2": "1 V at 1.74 Å, 2 Ni at 2.05 Å and 1 Sr at 2.88 Å"}, "shortest_distances_of_other_pairs_Å": {"Ni–Ni": 2.89, "Ni–V": 3.31, "V–V": 3.4, "Sr–V": 3.44, "Sr–Ni": 3.67}, "lowest_mixture_of_other_formulas": [{"formula": "Ni3V2O8", "space_group": "Cmce", "share_of_atoms": 0.5, "formation_energy_eV_per_atom": -1.895, "structure_is_from": "the Materials Project"}, {"formula": "Sr2V2O7", "space_group": "P-1", "share_of_atoms": 0.423, "formation_energy_eV_per_atom": -2.94, "structure_is_from": "the Materials Project"}, {"formula": "NiO", "space_group": "Fm-3m", "share_of_atoms": 0.077, "formation_energy_eV_per_atom": -1.234, "structure_is_from": "the Materials Project"}], "energy_above_that_mixture_meV_per_atom": 18}, "measured": ["Measured on SrV2Ni2O8 (I41cd): volume 11.84 Å³/atom (diffraction)."], "structure": {"cell": {"a": 4.999, "c": 21.489}, "sites": [["Sr", "3a", 0, 0, 0], ["Ni", "6c", 0, 0, 0.1706], ["V", "6c", 0, 0, 0.4208], ["O", "6c", 0, 0, 0.3438], ["O", "18f", 0.0092, 0.3264, 0.1112]], "relaxed_in": "r²SCAN+U (U = 2.4 eV on Ni and 1 eV on V)", "before_relaxation": {"source": "a calculated one from the Open Quantum Materials Database", "space_group": "R-3", "cell": {"a": 4.991, "c": 21.37}, "sites": [["Sr", "3a", 0, 0, 0], ["Ni", "6c", 0, 0, 0.1707], ["V", "6c", 0, 0, 0.4202], ["O", "6c", 0, 0, 0.3418], ["O", "18f", 0.0033, 0.3216, 0.1104]]}}, "notes_on_the_results": {"notes": ["Through its 12 O, Sr shares faces with 2 Ni, edges with 6 Sr and 6 V, and corners with 6 Ni. Through its 6 O, Ni shares a face with 1 Sr, edges with 3 Ni, and corners with 3 Sr and 6 V. Through its 4 O, V shares edges with 3 Sr, and corners with 6 Ni.", "The crystal lies 27 meV per atom above another structure of this formula, a measured one (COD 2002120) in space group I4_1cd. That structure has a formation energy of −2.295 eV per atom and 11.9 Å³ per atom, and is listed with 52 atoms in its primitive cell. On its own mesh of k-points, that structure's gap is 3.2 eV in r²SCAN+U (a full calculation may find another magnetic order, and a gap that differs by about 1 eV).", "Occupations of the d shells' natural orbitals, out of 1 for each spin, with U = 2.4 eV on Ni and 1 eV on V: Ni, majority 1.00 × 3, 0.99 × 2 and minority 0.99 × 3, 0.14 × 2; V, 0.37, 0.35 × 2, 0.29 × 2 in both spins.", "The band gap is direct, at a point near k = (0.32, 0.33, 0.1). The valence bands are as high at a point near k = (0.33, 0.33, 0.5), to within 0.01 eV. The conduction bands are as low at a point near k = (0.33, 0.29, 0.42), to within 0.01 eV. Here k is in the reciprocal axes of the conventional cell."]}, "run_times": {"relaxation_and_ground_state": ["The learned potential PET-OMat, first guess at the structure, which DFT may not use (13 atoms): 10 s on 4 vCPUs (Intel Xeon).", "r²SCAN+U single point, 7 runs (13 atoms): from 6 s (81 k-points, light settings) to 12 s (128 k-points, spin-polarised, light settings) on 4 vCPUs (AMD EPYC), summing to 67 s.", "r²SCAN+U single point, 8 runs (spin-polarised): from 8 s (26 atoms, 49 k-points, light settings) to 15 s (13 atoms, 256 k-points) on 16 vCPUs (AMD EPYC), summing to 97 s.", "r²SCAN+U relaxation (13 atoms, 81 k-points, spin-polarised, 6 steps): 12 s on 16 vCPUs (AMD EPYC).", "r²SCAN+U single point with band energies, 3 runs (13 atoms, 256 k-points, spin-polarised): from 12 s (bands at 19 k-points) to 18 s (bands at 39 k-points) on 16 vCPUs (AMD EPYC), summing to 48 s.", "Together these used 47 vCPU-minutes."]}}